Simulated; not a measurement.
{"formula": "VPt3", "space_group": "Pm-3m", "property": "Raman spectrum", "method": {"name": "harmonic modes at Γ, from force constants by displacements in r²SCAN", "program": "The DFT code, with our own scripts for the modes and their symmetries", "known_error": "In our tests on 8 metals, half of 23 measured Raman lines were met within 2.1%, but three were 13 to 15% off."}, "notes": ["Scattering by magnons is left out.", "The k-points can move a metal's low modes far: in our tests a denser mesh raised one by half in one metal, and made a large imaginary one real in another.", "The values leave out spin–orbit coupling.", "The remaining notes are on the crystal's structure and ground state.", "r²SCAN can give a metal moments that are too large, or that the real one lacks, and can choose the wrong order."], "structure": {"cell": {"a": 3.899}, "sites": [["V", "1a", 0, 0, 0], ["Pt", "3c", 0, 0.5, 0.5]], "relaxed_in": "r²SCAN", "starting_structure": "a measured one from the Crystallography Open Database"}, "values": {"lines_allowed_by_symmetry": 0, "strongest_line_cm-1": null, "strongest_line_percent_of_area": null, "strongest_line_efficiency_1e-9_per_cm_per_sr": 0, "total_efficiency_1e-9_per_cm_per_sr": 0, "lines": [], "optical_modes_by_where_symmetry_allows_them": {"infrared": "2T1u", "neither Raman nor infrared": "T2u"}}, "ground_state": {"method": "r²SCAN", "program": "dft", "energy_above_hull_meV_per_atom": 0, "magnetic_order": "ferromagnetic"}, "notes_on_the_results": {"notes": ["There is no first-order Raman line. Weaker scattering by pairs of phonons isn't calculated.", "A separate calculation of its harmonic spectrum, by frozen waves, found no imaginary mode at its own wavevectors."]}, "run_times": {"this_property": ["r²SCAN finite-difference Γ-point phonons with their ground state (4 atoms, 3,456 k-points, spin-polarised): 80 s on 16 vCPUs (Intel Xeon)."]}}